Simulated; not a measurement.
{"formula": "LuO(OH)", "space_group": "P2_1/m", "property": "Bader charges", "method": {"name": "r²SCAN, with Bader's analysis of the density", "program": "our DFT code", "known_error": "In our tests on over 100 crystals, our DFT code's and VASP's mean charges of an element differed by 0.01 e in the median, and by about 0.3 e at most, in perchlorates, where our DFT code's match a calculation with all the electrons."}, "notes": ["Sites are numbered by element in the order of the structure's list, and are given only where an element's atoms differ by 0.05 e or more.", "A Bader charge is not an oxidation state: in a salt it's usually smaller, and in an alloy it also counts how the atoms share the space.", "Our own script averages the atoms' charges, and gives any maximum of the density on a bond between two like atoms of a non-metal or metalloid to those atoms.", "The remaining notes are on the crystal's structure and ground state.", "The gap in r²SCAN is typically 20 to 30% too narrow, by our tests."], "values": {"mean_charges_e": {"Lu": 2.21, "O": -1.39, "H": 0.56}, "charges_of_unlike_sites_e": {"O1": -1.43, "O2": -1.34}, "mean_basin_volumes_Å3": {"Lu": 11.8, "O": 13.6, "H": 2.3}}, "structure": {"cell": {"a": 4.247, "b": 3.54, "c": 5.83, "beta": 109.42}, "sites": [["Lu", "2e", 0.1665, 0.25, 0.3118], ["O", "2e", 0.7321, 0.25, 0.4459], ["O", "2e", 0.7507, 0.25, 0.938], ["H", "2e", 0.5174, 0.25, 0.9206]], "relaxed_in": "r²SCAN", "starting_structure": "a calculated one from the Open Quantum Materials Database"}, "ground_state": {"method": "r²SCAN", "program": "our DFT code", "energy_above_hull_meV_per_atom": 0, "magnetic_order": "none"}, "run_times": {"this_property": ["Our DFT code, r²SCAN single point with Bader charges (8 atoms, 480 k-points): 20 s on 4 vCPUs (Intel Xeon)."]}}